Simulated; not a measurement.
{"formula": "CaLa2Se4", "space_group": "I-42d", "property": "relaxed structure and formation energy", "method": {"name": "r²SCAN+rVV10", "program": "dft", "known_error": "On compounds with a large volume per atom in our tests, it missed measured formation enthalpies by 0.06 eV per atom and volumes by 1.7% on average. Its competing phases and elements may have used any of our builds. Put on one zero, their energies agreed within 0.13 meV per atom in nine of ten, but about one magnetic run in fifty ended in another state."}, "notes": ["A learned potential took the relaxation's first steps, and DFT finished it. No distortion of lower symmetry was looked for, except any that an order of spins or orbitals brings, so the crystal may be unstable against one.", "The hull is built from a list of measured and predicted phases of these elements, in the same method. Most of those were relaxed by a learned potential and then loosely by DFT, which in a few left the potential's cell as it was.", "The formation energy is relative to fcc Ca, double hcp La and trigonal Se.", "The gap in r²SCAN+rVV10 is typically 20 to 30% too narrow, by our tests."], "structure": {"cell": {"a": 8.986, "c": 9.066}, "sites": [["Ca", "4a", 0, 0, 0], ["La", "8d", 0.3713, 0.25, 0.125], ["Se", "16e", 0.073, 0.18, 0.3025]], "relaxed_in": "r²SCAN+rVV10", "before_relaxation": {"source": "a calculated one, made by putting other elements into a structure from the Materials Project or the Crystallography Open Database and relaxing it with the learned potential PET-OMat", "space_group": "I-42d", "cell": {"a": 9.056, "c": 9.09}, "sites": [["Ca", "4a", 0, 0, 0], ["La", "8d", 0.3706, 0.25, 0.125], ["Se", "16e", 0.073, 0.1792, 0.3028]]}}, "values": {"formation_energy_eV_per_atom": -2.345, "energy_above_hull_meV_per_atom": 6, "cohesive_energy_eV_per_atom": 5.41, "band_gap_eV": 2.15, "gap_is_direct": false, "least_direct_gap_eV": 2.19, "density_g_per_cm3": 5.75, "volume_Å3_per_atom": 26.15, "magnetic_order": "none", "dimensions_of_bonding": 3, "is_polar": false, "nearest_neighbours_Å": {"Ca–Se": 2.99, "La–Se": 3.01}, "neighbours": {"Ca": "8 Se (4 at 2.99 and 4 at 3.25 Å)", "La": "8 Se at 3.01 to 3.26 Å", "Se": "2 Ca at 2.99 and 3.25 Å and 4 La at 3.01 to 3.26 Å"}, "lowest_mixture_of_other_formulas": [{"formula": "La2Se3", "space_group": "Pnma", "share_of_atoms": 0.714, "formation_energy_eV_per_atom": -2.356, "structure_is_by_analogy": true}, {"formula": "CaSe", "space_group": "Fm-3m", "share_of_atoms": 0.286, "formation_energy_eV_per_atom": -2.337, "structure_is_from": "the Materials Project"}], "energy_above_that_mixture_meV_per_atom": 6}, "notes_on_the_results": {"notes": ["Through its 8 Se, Ca shares faces with 8 La, edges with 4 Ca, and corners with 8 La. Through its 8 Se, La shares faces with 4 Ca and 4 La, edges with 4 La, and corners with 4 Ca and 4 La.", "Learned potentials relaxed some other structures of this formula and put them higher, and DFT didn't calculate them. The nearest is in space group P2/m, and is estimated to lie about 105 meV per atom higher.", "The relaxed crystal is itself among the listed phases, one built by analogy with a form of SrLa₂Se₄.", "No moments survive from a start with parallel spins.", "The band gap is indirect, from the zone-boundary point k = (0, 0, 1) to Γ. The least direct gap lies at Γ. Here k is in the reciprocal axes of the conventional cell."]}, "run_times": {"relaxation_and_ground_state": ["The learned potential PET-MAD, first guess at the structure, which DFT may not use (14 atoms): 10 s on 4 vCPUs (AMD EPYC).", "r²SCAN+rVV10 single point, 2 runs (14 atoms): 30 s (3×3×3 k-mesh, spin-polarised) and 47 s (5×5×5 k-mesh) on 4 vCPUs (AMD EPYC).", "r²SCAN+rVV10 relaxation (14 atoms, 3×3×3 k-mesh, 5 steps): 51 s on 4 vCPUs (AMD EPYC).", "r²SCAN+rVV10 single point with band energies (14 atoms, 3×3×3 k-mesh, bands at 38 k-points): 15 s on 16 vCPUs (AMD EPYC).", "r²SCAN+rVV10 single point with band energies (14 atoms, 3×3×3 k-mesh, bands at 6 k-points): 28 s on 4 vCPUs (AMD EPYC).", "Together these used 15 vCPU-minutes."]}}